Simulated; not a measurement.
{"material": "amorphous Y₀.₆Si₀.₄O₁.₇ on SiGe", "family": "amorphous insulators on silicon, germanium and other cubic channels", "design": {"channel": "SiGe", "host": "Y", "guest": "Si", "share": 0.4, "nitrogen": 0}, "what": "one cell of amorphous Y₀.₆Si₀.₄O₁.₇", "formula": "Y24O68Si16", "method": "Quenched from the melt with the learned potential PET-MAD, which also gave the vibrations, and relaxed with its cell in r²SCAN (our DFT code). The gap with vibrations is from one snapshot, so its difference from the gap at rest is noisy. A gap is at Γ. It passes over one filled level for every 20 anions, and up to as many empty ones that are spread over fewer than ten atoms. The optical permittivity is from r²SCAN in VASP.", "check_against_measurements": {"summary": "This method failed its check, against internal photoemission from one group on 12 channels and photoemission from seven groups on silicon. Between channels, a change in the insulator's conduction edge over the channel's valence edge was 0.68 eV off (root mean square), where 0.5 was allowed and predicting no change gives 0.70. A change of insulator was 0.69 eV off for electrons, against 0.64, and 0.87 for holes, against 0.92. Without silica, both were about twice as far off as predicting no change. Against internal photoemission, the conduction edges of insulators other than silica lay 0.5 eV too low on silicon, on average, and 0.5 eV too high on germanium. Barriers for holes were 0.7 eV too high on average, and Al₂O₃'s and HfO₂'s on silicon 0.9 to 2.3 eV too high. Nine of the alloy channels weren't compared, SiGe among them. The channel's gap, which the barrier for electrons subtracts, is unchecked, as are the density, the permittivity and the bonds.", "properties": {}}, "caveats": ["By our own rule, a cell is partly crystallised if its cations' strongest Bragg peak is over half a perfect crystal's. Glassy ones have 0.15 to 0.4 of it, and some lie between.", "The hybrid's gaps of these glasses can miss those of real films by about 2 eV either way. Silica's is 9.9 eV against a measured 8.9 (Afanas'ev and Stesmans, 2000)."], "quench_ps": 13.8, "partly_crystallised": false, "density_g_cm3": 4.088, "optical_permittivity_zz": 3.155, "gap_ev": {"r2scan": 4.958, "hse06": 6.014, "dielectric_dependent_pbe0": 7.389, "dielectric_dependent_pbe0_with_vibrations": 7.068}, "cations": {"Si": {"anions_around": 4.0, "median_bond_angstrom": 1.621}, "Y": {"anions_around": 6.583, "median_bond_angstrom": 2.297}}, "largest_force_left_ev_angstrom": 0.032, "structure_from_learned_potential": {"lattice_angstrom": [[11.471, 0.0, 0.0], [0.0, 11.471, 0.0], [0.0, 0.0, 11.471]], "sites_fractional": [["Y", 0.7149, 0.3385, 0.0781], ["Si", 0.0964, 0.043, 0.056], ["Y", 0.3557, 0.9769, 0.1844], ["O", 0.943, 0.2137, 0.8063], ["Si", 0.6072, 0.7122, 0.729], ["O", 0.7222, 0.4155, 0.4883], ["Si", 0.6269, 0.8338, 0.2394], ["Y", 0.2064, 0.3811, 0.7367], ["O", 0.3555, 0.0282, 0.829], ["O", 0.3396, 0.1455, 0.524], ["O", 0.1695, 0.9974, 0.9443], ["Y", 0.4965, 0.6948, 0.4788], ["O", 0.9573, 0.5712, 0.7521], ["O", 0.9197, 0.5862, 0.2362], ["O", 0.2047, 0.5587, 0.8416], ["O", 0.2883, 0.3256, 0.1182], ["Y", 0.8882, 0.4377, 0.3809], ["O", 0.6579, 0.3109, 0.9016], ["Si", 0.6262, 0.4204, 0.3791], ["Y", 0.512, 0.56, 0.092], ["Si", 0.9644, 0.7541, 0.4929], ["Si", 0.8787, 0.1126, 0.3831], ["O", 0.7204, 0.9815, 0.6966], ["O", 0.2674, 0.3959, 0.3992], ["Y", 0.797, 0.6779, 0.1205], ["O", 0.3692, 0.8963, 0.0184], ["O", 0.3682, 0.2719, 0.8159], ["Si", 0.421, 0.1524, 0.8679], ["Y", 0.5259, 0.9551, 0.7133], ["O", 0.537, 0.0311, 0.4822], ["O", 0.8938, 0.2511, 0.4042], ["O", 0.94, 0.6067, 0.5044], ["O", 0.711, 0.1645, 0.1488], ["O", 0.3579, 0.45, 0.6537], ["O", 0.2613, 0.812, 0.8326], ["Y", 0.7399, 0.1473, 0.8175], ["O", 0.9147, 0.0505, 0.5057], ["Y", 0.9554, 0.2095, 0.6092], ["O", 0.0155, 0.9378, 0.1045], ["Y", 0.084, 0.9419, 0.3033], ["Y", 0.8338, 0.0204, 0.1091], ["O", 0.5134, 0.7869, 0.8078], ["O", 0.5397, 0.5926, 0.6977], ["O", 0.4234, 0.1646, 0.01], ["O", 0.7154, 0.4418, 0.2713], ["Y", 0.5253, 0.4051, 0.7923], ["Y", 0.3653, 0.6456, 0.7752], ["O", 0.4285, 0.5198, 0.9252], ["O", 0.8925, 0.3562, 0.9813], ["O", 0.8774, 0.8093, 0.5897], ["O", 0.324, 0.6148, 0.1291], ["Y", 0.592, 0.1255, 0.2977], ["O", 0.5145, 0.3592, 0.119], ["O", 0.3295, 0.6947, 0.5936], ["O", 0.106, 0.7549, 0.513], ["O", 0.944, 0.8204, 0.371], ["O", 0.0123, 0.1559, 0.0219], ["O", 0.1495, 0.6161, 0.2831], ["O", 0.1521, 0.254, 0.6043], ["O", 0.6329, 0.8038, 0.3782], ["O", 0.7491, 0.0575, 0.3676], ["Si", 0.7022, 0.3522, 0.617], ["O", 0.6974, 0.5367, 0.0296], ["O", 0.0345, 0.8254, 0.7745], ["Si", 0.3975, 0.012, 0.4877], ["Y", 0.1891, 0.8559, 0.6514], ["Y", 0.2423, 0.474, 0.006], ["O", 0.7686, 0.2304, 0.6381], ["O", 0.3519, 0.6824, 0.3492], ["O", 0.7555, 0.86, 0.1809], ["O", 0.182, 0.0778, 0.165], ["O", 0.5594, 0.2972, 0.377], ["O", 0.0509, 0.4112, 0.2532], ["Si", 0.9837, 0.5263, 0.6214], ["Y", 0.8494, 0.8557, 0.7917], ["Y", 0.0672, 0.6868, 0.8904], ["Y", 0.7419, 0.9223, 0.5097], ["O", 0.1168, 0.3363, 0.9101], ["O", 0.4088, 0.1712, 0.2295], ["O", 0.529, 0.5152, 0.4162], ["O", 0.8896, 0.6938, 0.9585], ["O", 0.0863, 0.5664, 0.0688], ["O", 0.5645, 0.3211, 0.6237], ["O", 0.7229, 0.446, 0.7188], ["O", 0.5469, 0.12, 0.8127], ["O", 0.3732, 0.9297, 0.5998], ["Si", 0.1938, 0.1376, 0.5349], ["Si", 0.2898, 0.9276, 0.9114], ["Si", 0.2681, 0.691, 0.2355], ["Y", 0.4126, 0.3392, 0.5066], ["O", 0.5954, 0.7123, 0.1711], ["O", 0.9487, 0.0734, 0.2682], ["O", 0.2241, 0.8225, 0.2124], ["O", 0.9335, 0.4022, 0.5788], ["O", 0.123, 0.5127, 0.6142], ["O", 0.1422, 0.1358, 0.4037], ["Si", 0.0506, 0.5455, 0.2031], ["Si", 0.4135, 0.2593, 0.1179], ["O", 0.8101, 0.0003, 0.9214], ["O", 0.7304, 0.698, 0.7915], ["Si", 0.993, 0.2687, 0.9288], ["Y", 0.2273, 0.5826, 0.4756], ["Y", 0.1864, 0.2734, 0.2782], ["Y", 0.8073, 0.5258, 0.8655], ["O", 0.3267, 0.9673, 0.3766], ["O", 0.544, 0.9467, 0.2198], ["O", 0.1443, 0.0296, 0.6061], ["O", 0.6106, 0.7907, 0.6083]]}, "structure_after_r2scan": {"lattice_angstrom": [[11.9, 0.183, 0.291], [0.183, 10.922, -0.097], [0.291, -0.097, 11.483]], "sites_fractional": [["Y", 0.7102, 0.3397, 0.0837], ["Si", 0.0993, 0.0453, 0.057], ["Y", 0.355, 0.9834, 0.1942], ["O", 0.9348, 0.2135, 0.8042], ["Si", 0.6016, 0.7025, 0.7206], ["O", 0.726, 0.4185, 0.4819], ["Si", 0.6239, 0.8431, 0.2302], ["Y", 0.2057, 0.3722, 0.7317], ["O", 0.369, 0.0275, 0.8459], ["O", 0.3392, 0.1443, 0.52], ["O", 0.176, 0.0058, 0.9415], ["Y", 0.4721, 0.7341, 0.4607], ["O", 0.9479, 0.563, 0.7542], ["O", 0.9261, 0.5877, 0.2312], ["O", 0.2068, 0.5523, 0.8358], ["O", 0.2931, 0.3326, 0.1308], ["Y", 0.8925, 0.4471, 0.3815], ["O", 0.6677, 0.3164, 0.9068], ["Si", 0.6347, 0.4421, 0.3769], ["Y", 0.5032, 0.5726, 0.079], ["Si", 0.9633, 0.7622, 0.4945], ["Si", 0.8774, 0.1147, 0.3826], ["O", 0.7117, 0.9744, 0.7045], ["O", 0.2743, 0.4014, 0.4043], ["Y", 0.7877, 0.6601, 0.1278], ["O", 0.3568, 0.8887, 0.0301], ["O", 0.35, 0.2831, 0.859], ["Si", 0.4182, 0.1589, 0.8903], ["Y", 0.5251, 0.9626, 0.7178], ["O", 0.5442, 0.0412, 0.5136], ["O", 0.9071, 0.2552, 0.4024], ["O", 0.9568, 0.608, 0.5053], ["O", 0.7165, 0.1595, 0.1562], ["O", 0.3649, 0.4299, 0.6639], ["O", 0.2671, 0.8121, 0.8303], ["Y", 0.7408, 0.1478, 0.8131], ["O", 0.9324, 0.041, 0.4894], ["Y", 0.9618, 0.2012, 0.6066], ["O", 0.0267, 0.9303, 0.1025], ["Y", 0.0663, 0.9352, 0.3072], ["Y", 0.8439, 0.0148, 0.0987], ["O", 0.5091, 0.7848, 0.8027], ["O", 0.5379, 0.5765, 0.701], ["O", 0.4311, 0.1579, 0.032], ["O", 0.7243, 0.4712, 0.2696], ["Y", 0.5244, 0.3877, 0.7871], ["Y", 0.3651, 0.6375, 0.7658], ["O", 0.4278, 0.5188, 0.9182], ["O", 0.8863, 0.3601, 0.9853], ["O", 0.8744, 0.8118, 0.5963], ["O", 0.3169, 0.6201, 0.1169], ["Y", 0.5985, 0.1225, 0.3022], ["O", 0.513, 0.3673, 0.1244], ["O", 0.316, 0.6903, 0.5853], ["O", 0.0988, 0.7813, 0.5023], ["O", 0.9273, 0.8143, 0.3719], ["O", 0.0049, 0.1516, 0.0186], ["O", 0.144, 0.6267, 0.276], ["O", 0.1465, 0.2608, 0.5823], ["O", 0.6278, 0.8293, 0.3708], ["O", 0.7472, 0.0762, 0.3905], ["Si", 0.7026, 0.3411, 0.6041], ["O", 0.6857, 0.5381, 0.0268], ["O", 0.0324, 0.8121, 0.7774], ["Si", 0.4134, 0.0105, 0.5008], ["Y", 0.1835, 0.8512, 0.6606], ["Y", 0.2534, 0.4615, 0.9937], ["O", 0.7754, 0.216, 0.6235], ["O", 0.343, 0.6725, 0.339], ["O", 0.7518, 0.858, 0.1714], ["O", 0.1785, 0.0901, 0.1612], ["O", 0.5734, 0.3134, 0.3611], ["O", 0.0606, 0.4117, 0.262], ["Si", 0.988, 0.5227, 0.6228], ["Y", 0.8444, 0.8394, 0.7943], ["Y", 0.0518, 0.6637, 0.8916], ["Y", 0.7357, 0.9187, 0.5136], ["O", 0.1052, 0.3321, 0.8999], ["O", 0.4075, 0.1831, 0.2524], ["O", 0.5352, 0.5367, 0.4237], ["O", 0.8754, 0.6854, 0.9584], ["O", 0.0937, 0.5569, 0.065], ["O", 0.5702, 0.3102, 0.6082], ["O", 0.7171, 0.4302, 0.7136], ["O", 0.5379, 0.1497, 0.8147], ["O", 0.3772, 0.9254, 0.6094], ["Si", 0.1987, 0.1316, 0.5296], ["Si", 0.2926, 0.9241, 0.9181], ["Si", 0.2634, 0.6943, 0.2303], ["Y", 0.4252, 0.3521, 0.4957], ["O", 0.5877, 0.7131, 0.1762], ["O", 0.9362, 0.0688, 0.2605], ["O", 0.2258, 0.8374, 0.2287], ["O", 0.936, 0.3993, 0.5768], ["O", 0.1232, 0.515, 0.6184], ["O", 0.1643, 0.1049, 0.3966], ["Si", 0.0551, 0.5457, 0.2001], ["Si", 0.4165, 0.2664, 0.1354], ["O", 0.8115, 0.0001, 0.9154], ["O", 0.7201, 0.6889, 0.7813], ["Si", 0.9855, 0.2678, 0.9256], ["Y", 0.2138, 0.5883, 0.4657], ["Y", 0.194, 0.2724, 0.2876], ["Y", 0.7916, 0.5114, 0.8606], ["O", 0.3894, 0.9368, 0.3837], ["O", 0.5448, 0.9596, 0.1987], ["O", 0.1464, 0.0355, 0.6179], ["O", 0.6045, 0.7816, 0.5988]]}, "run_times": ["r²SCAN and HSE06 on the channel's crystal in our DFT code (8 atoms): 40 s on 16 vCPUs (AMD EPYC).", "melt, quench and vibrations of the glass with PET-MAD, 6 runs (108 atoms): 786 to 2,354 s each on 4 vCPUs (AMD EPYC, Intel Xeon).", "r²SCAN relaxation of the glass in our DFT code, 6 runs (108 atoms): 112 to 362 s each on 16 vCPUs (AMD EPYC, Intel Xeon).", "levels of the glass in our DFT code, once with HSE06 and twice with dielectric-dependent PBE0, 6 runs (108 atoms): 221 to 355 s each on 16 vCPUs (AMD EPYC, Intel Xeon).", "melt and quench of the insulator on the channel with PET-MAD, 10 runs (231 atoms): 892 to 1,309 s each on 16 vCPUs (AMD EPYC).", "r²SCAN relaxation of the stack in our DFT code, 10 runs (231 atoms): 173 to 556 s each on 16 vCPUs (AMD EPYC, Intel Xeon)."]}